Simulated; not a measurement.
{"formula": "Li3Sc3GeS8", "space_group": "R-3m", "property": "Bader charges", "method": {"name": "r²SCAN, with Bader's analysis of the density", "program": "our DFT code", "known_error": "In our tests on over 100 crystals, our DFT code's and VASP's mean charges of an element differed by 0.01 e in the median, and by about 0.3 e at most, in perchlorates, where our DFT code's match a calculation with all the electrons."}, "notes": ["Sites are numbered by element in the order of the structure's list, and are given only where an element's atoms differ by 0.05 e or more.", "A Bader charge is not an oxidation state: in a salt it's usually smaller, and in an alloy it also counts how the atoms share the space.", "Our own script averages the atoms' charges, and gives any maximum of the density on a bond between two like atoms of a non-metal or metalloid to those atoms."], "caution": "The crystal's structure or ground state is in some doubt; see the notes after the results.", "structure": {"cell": {"a": 7.313, "c": 18.266}, "sites": [["Li", "9d", 0.5, 0, 0.5], ["Sc", "9e", 0.5, 0, 0], ["Ge", "3a", 0, 0, 0], ["S", "6c", 0, 0, 0.254], ["S", "18h", 0.157, 0.843, 0.077]], "relaxed_in": "r²SCAN", "starting_structure": "a calculated one from the Alexandria database"}, "values": {"mean_charges_e": {"Li": 0.9, "Sc": 1.88, "Ge": 1.45, "S": -1.23}, "charges_of_unlike_sites_e": {"S1": -1.38, "S2": -1.17}, "mean_basin_volumes_Å3": {"Li": 3.7, "Sc": 10.0, "Ge": 10.9, "S": 28.7}}, "ground_state": {"method": "r²SCAN", "program": "our DFT code", "energy_above_hull_meV_per_atom": 56, "magnetic_order": "none"}, "notes_on_the_results": {"notes": ["The remaining notes are on the crystal's structure and ground state.", "In r²SCAN, a gap as narrow as this crystal's is often half the real one, or less."]}, "run_times": {"this_property": ["Our DFT code, r²SCAN single point with Bader charges (15 atoms, 5×5×5 k-mesh): 29 s on 4 vCPUs (Intel Xeon)."]}}